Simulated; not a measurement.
{"formula": "GeS", "space_group": "Pnma", "property": "relaxed structure and ground state", "method": {"name": "B3LYP", "program": "dft", "in_general": "The crystal is relaxed with density functional theory in a plane-wave PAW code, using B3LYP, a hybrid functional that was fitted to molecules, with a fifth of exact exchange, with spin. DFT starts from a learned potential's guess (PET-MAD or PET-OMat) where that lies near the starting structure, and from the starting structure too where the guess goes far. A few collinear magnetic orders are tried wherever a moment survives, and the relaxation keeps the starting symmetry unless such an order lowers it. All this is at 0 K, for perfectly ordered crystals, without zero-point energy, spin–orbit coupling, a Hubbard U or long-range dispersion forces. Here r²SCAN relaxes each crystal first and searches its magnetic orders. B3LYP then relaxes it again on a coarser k-mesh, and its energy is corrected to the usual mesh by the change that r²SCAN shows between the two. In HSE06, where we tested it, that leaves an error of about 2 meV per atom in an insulator, and up to 20 in a metal. Where both functionals give a crystal no moments and a gap of over 0.15 eV, and r²SCAN shows that the coarser mesh displaces its structure, that is corrected in the same way."}, "caution": "Some of these results are doubtful; see the notes after them.", "values": {"volume_Å3_per_atom": 27.48, "density_g_per_cm3": 3.16, "formation_energy_eV_per_atom": -0.284, "band_gap_eV": 2.6, "least_direct_gap_eV": 2.6, "magnetic_order": "none"}, "structure": {"cell": {"a": 12.362, "b": 3.628, "c": 4.903}, "sites": [["Ge", "4c", 0.1433, 0.25, 0.1685], ["S", "4c", 0.3303, 0.25, 0.995]], "relaxed_in": "B3LYP", "starting_structure": "a measured one from the Crystallography Open Database", "before_relaxation": {"space_group": "Pnma", "cell": {"a": 10.47, "b": 3.641, "c": 4.297}, "sites": [["Ge", "4c", 0.122, 0.25, 0.127], ["S", "4c", 0.3491, 0.25, 0.9989]]}}, "measured": ["Measured at an unlisted temperature: a = 10.470 Å, b = 3.641 Å and c = 4.297 Å (Bissert and Hesse, Acta Crystallographica B 34, 1322, 1978; COD 2107064). The relaxed volume is 34.2% larger. In the measured cell, the relaxed fractional coordinates put every atom within 0.29 Å of its measured place."], "notes_on_the_results": {"notes": ["Relaxed GeS: space group Pnma, 8 atoms in the primitive cell, 27.48 Å³ per atom, 3.16 g/cm³", "Neighbours: Ge has 3 S (2 at 2.44 and 1 at 2.46 Å) [GeS₃ trigonal pyramid]. S has 3 Ge (2 at 2.44 and 1 at 2.46 Å). The shortest Ge–Ge distance is 3.63 Å.", "The strongest bonds, judged by their lengths, form layers, and the shortest contact between those is Ge–S at 4.21 Å.", "Formation energy: −0.284 eV per atom, from Ge (space group Fd-3m) and orthorhombic S₈ (space group Fddd).", "Magnetism: no moments.", "r²SCAN had relaxed the crystal to 22.11 Å³ per atom.", "Band gap (B3LYP): 2.60 eV, direct, at Γ. On this structure r²SCAN's gap is 1.67 eV, and direct."], "on_the_method": {"caveats": ["Its layers, chains or molecules are all but unbound in this functional, so its volume probably depends on where the relaxation stopped."]}}, "run_times": {"this_calculation": ["r²SCAN single point, 3 runs (8 atoms): from 3 s (30 k-points) to 10 s (60 k-points, spin-polarised) on 4 vCPUs (Intel Xeon), summing to 20 s.", "r²SCAN relaxation (8 atoms, 60 k-points, 8 steps): 24 s on 4 vCPUs (Intel Xeon).", "r²SCAN relaxation (8 atoms, 216 k-points, 6 steps): 14 s on 16 vCPUs (Intel Xeon).", "B3LYP relaxation, 2 runs (8 atoms): 78 s (30 k-points, 4 steps) and 3.9 min (32 k-points, 10 steps) on 16 vCPUs (Intel Xeon).", "r²SCAN single point with band energies, 2 runs (8 atoms, 48 k-points): 4 s (bands at 4 k-points) and 31 s (bands at 86 k-points) on 4 vCPUs (Intel Xeon).", "B3LYP single point with band energies (8 atoms, 64 k-points, bands at 1 k-point): 32 s on 16 vCPUs (Intel Xeon).", "Together these used 1.7 vCPU-hours."]}}